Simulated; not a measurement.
{"formula": "Rb3WH7", "space_group": "Fmm2", "property": "band gap", "method": {"name": "HSE06, without phonons or spin–orbit coupling", "program": "dft", "known_error": "In our one test on a magnet of a 4d or 5d metal HSE06's gap was about 2 eV wider than the measured one, and in 44 magnetic insulators of 3d metals it missed by 0.7 eV on average."}, "notes": ["Whether the gap is direct is judged in the zone of the magnetic cell, which is twice as large as the crystal's primitive cell and folds its bands.", "Excitations within a partly filled d shell can absorb light far below this gap.", "Spin–orbit coupling, which is left out, may change this gap.", "An atomic sphere holds only a third to three quarters of a 4d or 5d ion's spin.", "The remaining notes are on the crystal's structure and ground state.", "The magnetic orders were compared without spin–orbit coupling, which is strong on W, and can change which is lowest.", "r²SCAN can choose the wrong magnetic order, or give one to a crystal that really has none."], "structure": {"cell": {"a": 8.974, "b": 9.329, "c": 8.738}, "sites": [["Rb", "4a", 0, 0, 0], ["Rb", "8b", 0.25, 0.25, 0.2327], ["W", "4a", 0, 0, 0.4771], ["H", "4a", 0, 0, 0.6846], ["H", "8c", 0, 0.1991, 0.4762], ["H", "8d", 0.1131, 0, 0.3107], ["H", "8d", 0.1923, 0, 0.5354]], "relaxed_in": "r²SCAN", "starting_structure": "a calculated one from the Alexandria database"}, "values": {"band_gap_eV": 2.73, "gap_type": "direct", "least_direct_gap_eV": 2.73, "band_gap_with_spin_orbit_eV": null, "sizes_of_the_largest_moments_within_atomic_spheres_μB": {"W": 0.58}}, "ground_state": {"method": "r²SCAN", "program": "dft", "energy_above_hull_meV_per_atom": 59, "band_gap_eV": 1.91, "band_gap_with_spin_orbit_eV": 1.89, "magnetic_order": "antiferromagnetic"}, "notes_on_the_results": {"notes": ["HSE06 with spin–orbit coupling isn't set up here for magnets. The change that the coupling makes in r²SCAN would leave a gap of 2.71 eV, but what it does to this partly filled shell there needn't hold in HSE06."]}, "run_times": {"this_property": ["HSE06 single point with band energies (22 atoms, 32 k-points, bands at 1 k-point, spin-polarised): 94 s on 16 vCPUs (Intel Xeon)."]}}